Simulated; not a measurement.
{"formula": "CaZnSn", "space_group": "P6_3mc", "property": "electron–phonon coupling and superconductivity", "method": {"name": "Harmonic phonons and their coupling to the electrons by linear response in PBEsol, with spin–orbit coupling, and then the isotropic Eliashberg equations, with an assumed μ* of 0.13, the conventional value (arXiv:cond-mat/9604124), which we take at the phonons' root mean square energy", "program": "dft", "known_error": "In our tests on 11 heavy superconductors it gave 0.4 to 3.4 times the measured transition temperatures, and typically 0.8 times."}, "notes": ["The mesh of phonons stands for a supercell 14 Å wide. The electrons' smearing of 0.4 eV, with which the phonons were calculated, can hide a weak charge-density wave. For the sums over the Fermi surface, the phonons and their coupling were interpolated onto a much denser mesh.", "A transition temperature of zero means that none was found down to 0.1 K.", "It's in PBEsol since the DFT code's linear response in r²SCAN doesn't take spin–orbit coupling."], "caution": "Some of these results are doubtful; see the notes after them.", "structure": {"cell": {"a": 4.644, "c": 7.579}, "sites": [["Ca", "2a", 0, 0, 0], ["Zn", "2b", "1/3", "2/3", 0.1882], ["Sn", "2b", "1/3", "2/3", 0.7802]], "relaxed_in": "r²SCAN", "starting_structure": "a measured one from the Crystallography Open Database"}, "values": {"electron_phonon_coupling_lambda": 0.11, "lambda_by_the_element_that_moves": {"Ca": 0.03, "Zn": 0.04, "Sn": 0.04}, "three_lowest_branches_share_of_lambda_percent": 26, "most_strongly_coupled_share_of_the_zone_that_gives_half_of_lambda_percent": 18, "superconducting_temperature_K": 0.0, "superconducting_temperature_at_other_mu_star_K": {"0.10": 0, "0.16": 0}, "superconducting_temperature_anisotropic_K": 0.0, "sommerfeld_coefficient_with_phonon_enhancement_mJ_per_K2_per_mol_of_formula_units": 0.93, "states_of_both_spins_at_fermi_level_per_eV_per_atom": 0.12, "plasma_energy_eV": 2.2, "root_mean_square_fermi_speed_1e6_m_per_s": 0.59, "coupling_weighted_logarithmic_mean_phonon_energy_meV": 13, "coupling_weighted_root_mean_square_phonon_energy_meV": 16, "lambda_times_mean_square_phonon_energy_meV2": 27, "phonon_energy_below_which_half_of_lambda_lies_meV": 13, "highest_phonon_energy_meV": 28}, "ground_state": {"method": "r²SCAN", "program": "dft", "energy_above_hull_meV_per_atom": 0, "magnetic_order": "none"}, "notes_on_the_results": {"notes": ["The values aren't for the structure given, but for the one to which it relaxes again in PBEsol without spin–orbit coupling, where its volume is 3.3% smaller.", "With an eighth of the points on the mesh for the Fermi surface, λ comes out 4% lower. The full mesh's density of states is within 3% of the converged one. The phonons' own mesh wasn't refined. At q = (0.5, 0, 0) and q = (0.5, 0, 0.5) in the reciprocal axes of the cell that is given, where a distortion would double the primitive cell, the phonons are merely interpolated, so an instability there could be missed."]}, "run_times": {"this_property": ["PBEsol single point, 2 runs (6 atoms): 7 s (75 k-points) and 13 s (847 k-points) on 4 vCPUs (AMD EPYC).", "PBEsol relaxation (6 atoms, 320 k-points, 6 steps): 16 s on 4 vCPUs (AMD EPYC).", "PBEsol+SOC DFPT electron–phonon coupling with its ground state, Boltzmann resistivity and Eliashberg equations (6 atoms, 144 k-points, 18-point q-mesh, 3,888-point fine k- and q-mesh): 53 min on 60 vCPUs (Intel Xeon).", "Together these used 53 vCPU-hours."]}}